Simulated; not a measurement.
{"formula": "SrMg2Sn2O7", "space_group": "I4/mmm", "property": "Mössbauer parameters", "of": {"nucleus": "119Sn"}, "method": {"name": "r²SCAN", "program": "dft", "known_error": "In our tests its isomer shifts missed 27 measured ones by 0.12 mm/s on average, and its splittings were typically a quarter off, and too large for tin(II)."}, "notes": ["The parameters are for atoms at rest. Velocities are for the γ ray of 23.87 keV. The splitting has the sign of eQVzz, for the excited level's tabulated quadrupole moment Q of −132 mb (Stone, IAEA, INDC(NDS)-0833, 2021).", "The isomer shift is against CaSnO₃ or SnO₂, from the density at the nucleus by a straight line that is fitted to the measured shifts of 27 sites. How well it ranks similar crystals hasn't been tested.", "Spin–orbit coupling is left out, which can move the gradients at and beside Sn. In our tests it moved some heavy elements' by next to nothing, and Bi's in Bi₂Se₃ by over half.", "The remaining notes are on the crystal's structure and ground state.", "The gap of an oxide of Zn, Cd, In or tetravalent Sn in r²SCAN is often half the real one."], "structure": {"cell": {"a": 4.111, "c": 17.106}, "sites": [["Sr", "2a", 0, 0, 0], ["Mg", "4d", 0, 0.5, 0.25], ["Sn", "4e", 0, 0, 0.3837], ["O", "2b", 0, 0, 0.5], ["O", "4e", 0, 0, 0.2637], ["O", "8g", 0, 0.5, 0.1201]], "relaxed_in": "r²SCAN", "starting_structure": "a calculated one from the Alexandria database"}, "values": {"sites": {"Sn": {"isomer_shift_mm_per_s": 0.0, "quadrupole_splitting_mm_per_s": 0.32, "Vzz_1e21_V_per_m2": -3.86, "asymmetry": 0, "Vzz_axis": "along c (towards a neighbouring O)"}}}, "ground_state": {"method": "r²SCAN", "program": "dft", "energy_above_hull_meV_per_atom": 68, "magnetic_order": "none"}, "notes_on_the_results": {"notes": ["By Löwdin's projections, Sn's valence shell holds 0.77 s and 1.56 p electrons, of which the p orbital along the axis of Vzz holds 0.52 electrons, and the two across it 0.52 each on average. These counts move charge from anions to cations, so they compare only between sites with like neighbours, and to about 0.03 electron. In our tests an imbalance of under 0.2 electron followed the gradient poorly. In a few test crystals an s electron was worth about +3.6 mm/s of shift, and a p electron −0.4."]}, "run_times": {"this_property": ["r²SCAN single point with electric field gradients (12 atoms, 243 k-points): 8 s on 4 vCPUs (AMD EPYC).", "r²SCAN single point (12 atoms, 243 k-points): 8 s on 4 vCPUs (AMD EPYC).", "Together these used 64 vCPU-seconds."]}}